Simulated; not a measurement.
{"formula": "BiIn2GaS6", "space_group": "P2_1/m", "property": "point defect", "of": {"defect": "In on Bi's site"}, "method": {"name": "r²SCAN+rVV10 supercell at one k-point, searched from several starting structures in PBEsol, corrected for its size, and set against HSE06's band edges", "program": "VASP 6.6.1, with our DFT code for the band edges and the permittivity, and pydefect 0.10.1 for the correction", "known_error": "This sort of defect wasn't checked systematically, but donors' levels deeper than 0.1 eV were 0.4 eV from measured ones on average, and anion vacancies' 0.6 eV; formation energies were 0.5 eV off for Schottky and Frenkel pairs, nearly all in halides, and a like calculation of neutral oxygen vacancies was 0.8 eV off."}, "notes": ["Charges from 0 to −2 were calculated, in a supercell of 60 atoms whose images lie 11.2 Å apart. There, at one mean-value k-point, away from Γ, VASP relaxed nine defect structures with PBEsol, and then, with r²SCAN+rVV10, the best at each charge that the defect held. A relaxation stops, often at its first step in the second functional, once it is predicted to gain under 4 meV more in the first or 8 meV in the second, and that gain is counted. One that runs out of steps may have up to 50 meV left. The size correction (after Kumagai and Oba) uses a static permittivity of 13 to 25 by axis.", "Only the nearest neighbours are listed, so longer bonds may be left out. In such a compound of Bi, HSE06's gap may be too wide as well as too narrow, and the levels' depths err with it. The edges' error also passes into the formation energies of charged states, and of those with a shallow or localised carrier.", "The remaining notes are on the crystal's structure and ground state.", "Without spin–orbit coupling, the gap in r²SCAN+rVV10 of a compound of Pb, Bi or Po can be far wider than the real one, as it is in PbTe and Bi₂Te₃.", "With spin–orbit coupling a gap in r²SCAN+rVV10 is usually too narrow, so it needn't be nearer the real one than the gap without."], "structure": {"cell": {"a": 11.186, "b": 3.8, "c": 12.283, "beta": 116.81}, "sites": [["Bi", "2e", 0.0936, 0.25, 0.388], ["In", "2e", 0.2401, 0.25, 0.7764], ["In", "2e", 0.4498, 0.25, 0.3563], ["Ga", "2e", 0.6666, 0.25, 0.9058], ["S", "2e", 0.0109, 0.25, 0.7803], ["S", "2e", 0.2381, 0.25, 0.1309], ["S", "2e", 0.4584, 0.25, 0.7336], ["S", "2e", 0.6418, 0.25, 0.0769], ["S", "2e", 0.656, 0.25, 0.5688], ["S", "2e", 0.8593, 0.25, 0.396]], "relaxed_in": "r²SCAN+rVV10", "starting_structure": "a calculated one from the Materials Project"}, "values": {"host_band_gap_eV": 2.72, "stable_charges": [0, -1, -2], "further_charges_may_be_stable": true, "transition_levels": [{"charges": "0/-1", "above_valence_band_eV": 1.98, "below_conduction_band_eV": 0.74}, {"charges": "-1/-2", "above_valence_band_eV": 2.25, "below_conduction_band_eV": 0.47}], "formation_energy_with_fermi_level_at_valence_band_top_eV": {"0": 0.74, "-1": 2.72, "-2": 4.97}, "formation_energy_with_fermi_level_in_mid_gap_eV": 0.74, "growth_for_these_energies": {"favours_the_defect": "most", "chemical_potentials_from_elements_at_0_K_eV": {"In": -0.85, "Bi": -0.14}, "in_equilibrium_with": ["solid InGaS₃ from the Materials Project", "solid In₂S₃ from the Materials Project"]}, "opposite_growth": {"chemical_potentials_from_elements_at_0_K_eV": {"In": -1.99, "Bi": -1.13}, "in_equilibrium_with": ["solid Bi₂S₃ from the Materials Project", "solid Ga₂S₃ from the Materials Project"], "adds_to_formation_energy_eV": 0.14}, "unpaired_electrons": {"0": 0, "-1": 1, "-2": 0}, "capture_of_a_carrier": {"charge_before": -1, "captures": "hole", "zero_phonon_line_eV": 1.98, "relaxation_energy_eV": 0.45, "mean_phonon_energy_meV": 24, "huang_rhys_factor": 18.4, "classical_barrier_to_nonradiative_capture_eV": 1.31, "emission_peak_if_radiative_eV": 1.53, "emission_width_at_300_K_eV": 0.37}}, "ground_state": {"method": "r²SCAN+rVV10", "program": "our DFT code", "energy_above_hull_meV_per_atom": 0, "magnetic_order": "none"}, "notes_on_the_results": {"notes": ["Aligned by the mean electrostatic potential, HSE06's valence-band top lies 0.33 eV below r²SCAN+rVV10's, and its conduction-band bottom 0.17 eV above r²SCAN+rVV10's, whose gap is 2.22 eV with the supercell's settings. These values leave out spin–orbit coupling, which narrows the ground state's gap by 0.31 eV. Unless it is said below, a deep level stays put while those edges move, so its depth changes by that edge's shift.", "At a charge of −2, it has 7 S at 2.83 to 3.16 Å, where Bi had 7 S at 2.66 to 3.22 Å. At a charge of −1, with one unpaired electron and 46% of the atoms' spin on one In, it has 7 S at 2.64 to 3.23 Å, where Bi had 7 S at 2.66 to 3.22 Å. At a charge of 0, it has 5 S at 2.53 to 2.77 Å, where Bi had 7 S at 2.66 to 3.22 Å (of which 2 S are now 3.50 Å away), and lies 0.4 Å off the site.", "At a charge of −1 the defect can capture a hole from the valence-band top, which frees 1.98 eV. The atoms then move, by 5.3 amu^½ Å in mass-weighted distance, and give 0.45 eV to phonons, so the emission peaks at 1.53 eV. Of that relaxation, 0.13 eV is the correction for the cell's size, mostly for the ions' polarisation beyond it. The motion and its forces are only those within the cell. By the forces that set off that motion, the phonons' mean energy is 24 meV, and so the Huang–Rhys factor is 18. That makes the band 0.25 eV wide at half its height in the cold, and 0.37 eV at 300 K. The two states' parabolas cross 1.3 eV up, which is the classical barrier to capture without light. Any error in HSE06's gap passes into these energies. Stiff modes rule the phonons' mean energy, so the Huang–Rhys factor is a lower bound. In our tests in GaN, this method's emission peaks were 0.15 to 0.9 eV too low.", "No run was made at a positive charge, since the search stops where PBEsol shows no level of the defect's own for more holes, so such a state isn't ruled out.", "With the Fermi level less than 0.23 eV below the conduction-band bottom its energy is below zero, so it would form until it had pushed the Fermi level back."]}, "run_times": {"this_property": ["Our DFT code, r²SCAN single point, 2 runs (20 atoms): 8 s (24 k-points) and 22 s (84 k-points) on 4 vCPUs (AMD EPYC 9R45).", "Our DFT code, r²SCAN single point with band energies, 5 runs (20 atoms): from 17 s (24 k-points, bands at 45 k-points) to 27 s (24 k-points, bands at 57 k-points) on 4 vCPUs, summing to 1.8 min.", "Our DFT code, HSE06 single point with band energies (20 atoms, 20 k-points, bands at 5 k-points): 2.4 min on 32 vCPUs (AMD EPYC).", "Our DFT code, r²SCAN DFPT Γ-point phonons, permittivity and Born charges with their ground state (20 atoms, 40 k-points, further k-points of its own for the field's response): 2.2 min on 16 vCPUs (Intel Xeon).", "pydefect, finite-size charge corrections, 9 runs: 2 to 3 s each on 4 vCPUs, summing to 21 s.", "Its runs, timed or not, include those on the perfect crystal, and any on an element, but not those behind its hull of competing phases."]}}